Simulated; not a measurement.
{"stack_from_the_bottom_up": "NiSi(010) | about 3 C atoms per nm² | NiSi(010)", "subject": "The electrical resistance and the adhesion of a join that holds foreign atoms, such as an etch, a precursor or the air leaves, as at the floor of a via in a chip's wiring.", "series": ["Conductors on both sides of about 3 C atoms per nm² (what changes is the conductor)", "C between two crystals of NiSi(010) (what changes is its amount)", "About 3 foreign atoms per nm² between two crystals of NiSi(010) (what changes is their element)"], "method": {"structure": "Plane-wave PAW r²SCAN in our DFT code, at 0 K, with a smooth cutoff centred on 480 eV and no spin–orbit coupling. The slab has 112 atoms and 57 Å², with vacuum beyond it and a dipole correction. Its crystals share one plane lattice, at which each bulk was relaxed along the normal. Each lead's outer planes keep that bulk's spacing, and the upper ones move as one block. The rest was relaxed with 14 k-points in the plane and 0.2 eV of Gaussian smearing, without spin.", "search": "The learned potentials PET-MAD-XS and PET-MAD proposed forms, in 1,080 relaxations and short anneals. Those varied each crystal's translation and twin, the foreign atoms' places, those of a compound's unlike atoms, and the number of each lead's atoms at its face (by whole formula units), which come from or go to its bulk. 4 of 4 independent searches ended within 0.01 J/m² of PET-MAD's lowest. r²SCAN relaxed 14 forms, and the lowest that kept both leads' crystals whole is given. The faces, their orientation and the repeat were chosen, and the foreign atoms were kept at the join and from forming a gas's molecules, so their loss wasn't tried.", "resistance": "Landauer transmission at zero bias between two semi-infinite perfect crystals, from plane-wave PAW DFT in our DFT code, in r²SCAN, PBEsol and LAK (the meta-GGA of Lebeda, Aschebrock and Kümmel), all on one structure. The junction's potential comes from a slab of 208 atoms, with about 15 Å or more of each crystal, k-points that span 38 Å or more, a Gaussian smearing of 0.1 eV and no search for lower electronic states. Each crystal's potential comes from a bulk run of its own. The plane waves fade out smoothly around 480 eV in r²SCAN, 390 eV in PBEsol and 570 eV in LAK. The conductance per area, G, is averaged over the electrons' energies at 300 K, with the atoms at rest, and is summed over 74 inequivalent k-points in r²SCAN, on a fixed mesh of 12×12. With G₁ and G₂ the perfect crystals' ballistic conductances, the specific resistance is 1/G − (1/G₁ + 1/G₂)/2, a formula that takes the arriving electrons' directions to be randomised. 1 fΩ m² is 10⁻¹⁵ Ω m².", "adhesion": "The work of separation is the least that was found for a cut at the join, with the foreign atoms free to take any place on either face, so a fast crack may need more. The leads' atoms only relax after each such move, though that can rebuild a face. None comes from or goes to the bulk on parting, so the faces keep any vacancies of the join. The potentials relaxed 929 partings, and r²SCAN their best 6. Those came from two independent searches, whose works differed by 0.06 J/m² (1.7%). They tried other places for the foreign atoms only in cuts that ran among them or within about a plane of the nearest, though then from any depth, and only relaxed the other cuts. Each half keeps the stack's plane lattice, and was shaken and relaxed by r²SCAN, with no other search for reconstructions. The energies are single points with 30 k-points and 0.15 eV of smearing, extrapolated to none, each with a search for lower electronic states, which tries other magnetic orders in r²SCAN only. PBEsol and RPBE use r²SCAN's structures, scaled evenly to their own mean volume of the two leads."}, "checks_and_errors": {"resistance": "This method missed its lab check. On sharp joins of 27 pairs of elemental metals, the main method differed from the resistances measured in cold, mostly sputtered multilayers by a factor of 1.8 on average, with 16 too high, and several off by over threefold. A magnet counted by a quarter of the sum of its two spins' resistances. Without the 4 pairs that mix most in those samples the mean factor was 1.6. Where two pairs' measurements differ by over 75%, it ordered them rightly 83% of the time. Through a layer of h-BN it was many orders of magnitude under the one measurement, whose transferred sheet may not have been in clean contact. We found no usable measurement for a conducting liner, a residue or a compound's join. As a second code, SIESTA with TBtrans repeated 88 of our smaller junctions in PBEsol, on the same structures and by the same formula. Of those, 53 had a liner or residue, and 81 were drawn at random. It gave no result on 2 more. It hadn't finished 2 more. Our DFT code's whole resistance differed from SIESTA's by a median 1.9%, and by at most 17%.", "adhesion": "Works of adhesion missed our lab check, on 12 similar pairs, nearly all with Cu. Clean cells at 0 K differed from the measurements, most of which were made hot, by 99% of their size on average (10 too high).", "our_tests_of_these_stacks": "In 12 stacks, longer leads with refined k-points moved the resistance by under 4%, but by 9% through graphene. In eight, denser k-points moved the work by under 1%. The structure is far less sure. Nearly tied forms have differed twofold in resistance. In ten such joins a repeat of 1.6 to 2 times the area, with nearly the same amount, changed the resistance by a median 11% and by up to 33%. It changed the work by a median 11% and by up to 43%, except that the weakest join's doubled. Those changes include any misses of the searches. In 12 drawn at random, a search of twice the effort from another seed ended over 0.01 J/m² lower twice and higher twice, by up to 0.09 J/m² (about 4% of a typical work). ", "limits": "A join with foreign atoms is in the lowest form that was found with the conductors' faces free to rearrange, and not as a process would leave it. Leads of one conductor are aligned or twinned, so their clean join has no ordinary grain boundary and little or no resistance, whereas two conductors' has its own. The repeat is too small for wide islands. Semilocal functionals can make an oxide or a halide conduct too well."}, "layers_in_r²SCAN": {"lower NiSi": {"crystal": "MnP type", "axes_of_its_indices_A": [5.1, 3.3, 5.6], "surface_cells": 2, "principal_strains_in_the_plane_percent": [0.0, 0.0], "strain_along_the_normal_percent": 0.0}, "C": {"atoms": {"C": 2}, "atoms_per_nm2": 3.5, "range_of_their_heights_A": 0.0}, "upper NiSi": {"crystal": "MnP type", "axes_of_its_indices_A": [5.1, 3.3, 5.6], "surface_cells": 2, "principal_strains_in_the_plane_percent": [0.0, 0.0], "strain_along_the_normal_percent": 0.0, "least_angle_between_its_closest_rows_and_those_of_the_crystal_below_deg": 0}, "the_conductor's_atoms_at_the_join_beyond_two_perfect_faces": -2}, "resistance": {"by_method": {"r²SCAN": {"specific_resistance_fOhm_m2": 1.09, "conductance_per_fOhm_m2": 0.347, "perfect_crystal's_ballistic_conductance_per_fOhm_m2": 0.557, "percent_of_channels_reflected": 37.7, "change_in_the_resistance_on_every_other_k_point_percent": 0.5}, "PBEsol": {"specific_resistance_fOhm_m2": 1.05, "conductance_per_fOhm_m2": 0.3558, "perfect_crystal's_ballistic_conductance_per_fOhm_m2": 0.569, "percent_of_channels_reflected": 37.5, "change_in_the_resistance_on_every_other_k_point_percent": -0.3}, "LAK": {"specific_resistance_fOhm_m2": 1.11, "conductance_per_fOhm_m2": 0.3433, "perfect_crystal's_ballistic_conductance_per_fOhm_m2": 0.554, "percent_of_channels_reflected": 38.0, "change_in_the_resistance_on_every_other_k_point_percent": -0.2}}, "range_across_methods_as_percent_of_their_mean": 4.9, "what_it_adds_to_a_via_of_10_by_10_nm_in_r²SCAN_ohm": 10.9}, "adhesion": {"the weakest cut": {"work_of_separation_J_m2": {"r²SCAN": 3.44, "PBEsol": 3.65, "RPBE": 2.75}, "C_atoms_on_each_half": {"lower": 2, "upper": 0}, "outer_layers_of_each_relaxed_half_ending_at_its_face": {"lower": "4 Ni + 4 Si / 4 Ni + 4 Si (over 0.7 Å) / 3 Ni + 3 Si + 2 C", "upper": "4 Ni + 4 Si / 4 Ni + 4 Si / 4 Ni + 4 Si"}, "work_functions_of_the_parted_faces_in_r²SCAN_eV": {"lower half": 4.78, "upper half": 4.88}}}, "other_low_forms": [{"r²SCAN_energy_over_the_given_form_J_m2": 0.069, "r²SCAN_specific_resistance_fOhm_m2": 0.82}, {"r²SCAN_energy_over_the_given_form_J_m2": 0.103, "r²SCAN_specific_resistance_fOhm_m2": 0.834}], "with_copper_for_comparison": {"Cu(111) | about 3 C atoms per nm² | Cu(111)": {"specific_resistance_fOhm_m2": {"r²SCAN": 0.305, "PBEsol": 0.303, "LAK": 0.311}, "work_of_separation_J_m2": {"r²SCAN": 2.79, "PBEsol": 2.99, "RPBE": 1.94}}}, "bonds_and_charges_in_r²SCAN": {"C": {"its_atoms": {"C": {"atoms": 2, "mean_bader_charge_e": -1.68}}, "their_neighbours": {"C-C": {"shortest_A": 1.46, "within_1.82_A": {"for_each_atom": 1.0, "mean_A": 1.46}}, "C-Si": {"shortest_A": 1.89, "within_2.24_A": {"for_each_atom": 2.5, "mean_A": 1.93}}, "C-Ni": {"shortest_A": 2.11, "within_2.47_A": {"for_each_atom": 1.0, "mean_A": 2.17}}}, "the_leads'_atoms_that_it_touches_beyond_that_range": {"Si": {"atoms": 5, "mean_bader_charge_e": 1.06}, "Ni": {"atoms": 2, "mean_bader_charge_e": -0.34}}}, "the leads' deeper relaxed planes": {"lower NiSi": {"Si": {"atoms": 12, "mean_bader_charge_e": 0.54}, "Ni": {"atoms": 12, "mean_bader_charge_e": -0.53}}, "upper NiSi": {"Ni": {"atoms": 12, "mean_bader_charge_e": -0.54}, "Si": {"atoms": 10, "mean_bader_charge_e": 0.55}}}, "net_bader_charge_e_per_nm2": {"C": -5.9}}, "notes": ["From the bottom up, the repeat's layers of atoms around the C are 4 Ni + 4 Si / 4 Ni + 4 Si / 3 Ni + 3 Si + 2 C / 4 Ni + 4 Si / 4 Ni + 4 Si, with 1.6, 1.7, 1.7 and 1.6 Å between their mean heights. Those foreign atoms have 1 bond to each other. The plane there that the fewest bonds between the leads' atoms cross has 76% as many as in the lower crystal, counting a bond as fading from 2.33 to 2.6 Å.", "On parting, 1 Si of the leads moved by over 1 Å (up to 3.0), and the work includes whatever that rebuilding gains."], "structure": {"about": "The relaxed slab. Its first 24 atoms and its next 24 are perfect crystal, which the lower and the upper lead continue.", "cell_A": [[7.5596, 0.0, 0.0], [0.6488, 7.5317, 0.0], [0.0, 0.0, 36.0]], "atoms_A": [["Si", 5.683, 3.921, 9.844], ["Si", 1.579, 0.156, 9.844], ["Si", 6.043, 0.783, 9.844], ["Si", 2.587, 4.549, 9.844], ["Ni", 2.607, 2.285, 9.844], ["Ni", 6.711, 6.051, 9.844], ["Ni", 4.482, 7.474, 9.844], ["Ni", 0.378, 3.708, 9.844], ["Si", 4.123, 1.502, 8.172], ["Si", 0.668, 5.268, 8.172], ["Si", 5.132, 5.895, 8.172], ["Si", 1.027, 2.13, 8.172], ["Ni", 6.333, 2.343, 8.172], ["Ni", 2.878, 6.109, 8.172], ["Ni", 0.0, 0.0, 8.172], ["Ni", 4.104, 3.766, 8.172], ["Si", 5.683, 3.921, 6.5], ["Si", 1.579, 0.156, 6.5], ["Si", 6.043, 0.783, 6.5], ["Si", 2.587, 4.549, 6.5], ["Ni", 2.607, 2.285, 6.5], ["Ni", 6.711, 6.051, 6.5], ["Ni", 4.482, 7.474, 6.5], ["Ni", 0.378, 3.708, 6.5], ["Ni", 0.001, -0.003, 24.821], ["Ni", 4.105, 3.763, 24.821], ["Ni", 6.334, 2.34, 24.821], ["Ni", 2.879, 6.106, 24.821], ["Si", 5.132, 5.893, 24.821], ["Si", 1.028, 2.127, 24.821], ["Si", 4.124, 1.5, 24.821], ["Si", 0.669, 5.266, 24.821], ["Ni", 4.482, 7.471, 26.493], ["Ni", 0.378, 3.705, 26.493], ["Ni", 2.607, 2.283, 26.493], ["Ni", 6.712, 6.048, 26.493], ["Si", 6.044, 0.78, 26.493], ["Si", 2.588, 4.546, 26.493], ["Si", 5.684, 3.919, 26.493], ["Si", 1.58, 0.153, 26.493], ["Ni", 0.001, -0.003, 28.165], ["Ni", 4.105, 3.763, 28.165], ["Ni", 6.334, 2.34, 28.165], ["Ni", 2.879, 6.106, 28.165], ["Si", 5.132, 5.893, 28.165], ["Si", 1.028, 2.127, 28.165], ["Si", 4.124, 1.5, 28.165], ["Si", 0.669, 5.266, 28.165], ["Si", 5.759, 3.907, 16.507], ["Si", 1.548, 0.239, 16.567], ["Si", 6.011, 0.74, 16.463], ["Si", 2.598, 4.53, 16.523], ["Ni", 2.68, 2.264, 16.487], ["Ni", 6.682, 6.028, 16.5], ["Ni", 4.442, 7.443, 16.432], ["Ni", 0.435, 3.756, 16.439], ["Si", 4.132, 1.519, 14.831], ["Si", 0.679, 5.284, 14.823], ["Si", 5.114, 5.882, 14.818], ["Si", 1.035, 2.132, 14.904], ["Ni", 6.336, 2.344, 14.86], ["Ni", 2.857, 6.115, 14.853], ["Ni", -0.004, 0.0, 14.863], ["Ni", 4.127, 3.777, 14.852], ["Si", 5.693, 3.919, 13.178], ["Si", 1.572, 0.165, 13.193], ["Si", 6.043, 0.789, 13.179], ["Si", 2.594, 4.547, 13.191], ["Ni", 2.601, 2.285, 13.194], ["Ni", 6.712, 6.055, 13.173], ["Ni", 4.478, 7.478, 13.171], ["Ni", 0.387, 3.703, 13.179], ["Si", 4.123, 1.508, 11.511], ["Si", 0.67, 5.267, 11.512], ["Si", 5.13, 5.894, 11.509], ["Si", 1.031, 2.128, 11.512], ["Ni", 6.335, 2.347, 11.506], ["Ni", 2.874, 6.111, 11.519], ["Ni", 0.0, 0.004, 11.519], ["Ni", 4.103, 3.769, 11.517], ["Ni", 8.162, 7.457, 18.169], ["Ni", 4.079, 3.783, 18.167], ["Ni", 2.869, 6.142, 18.173], ["Si", 5.103, 5.96, 18.168], ["Si", 3.994, 1.391, 18.169], ["Si", 0.691, 5.231, 18.167], ["Ni", 4.44, 7.443, 19.908], ["Ni", 0.429, 3.751, 19.888], ["Ni", 2.68, 2.263, 19.849], ["Ni", 6.68, 6.028, 19.836], ["Si", 6.01, 0.738, 19.876], ["Si", 2.594, 4.524, 19.813], ["Si", 5.753, 3.909, 19.834], ["Si", 1.546, 0.242, 19.77], ["Ni", -0.004, -0.003, 21.473], ["Ni", 4.122, 3.777, 21.487], ["Ni", 6.335, 2.344, 21.478], ["Ni", 2.853, 6.112, 21.48], ["Si", 5.112, 5.874, 21.514], ["Si", 1.034, 2.13, 21.431], ["Si", 4.136, 1.52, 21.503], ["Si", 0.68, 5.279, 21.505], ["Ni", 4.478, 7.472, 23.149], ["Ni", 0.387, 3.699, 23.149], ["Ni", 2.602, 2.28, 23.138], ["Ni", 6.714, 6.048, 23.153], ["Si", 6.045, 0.783, 23.156], ["Si", 2.594, 4.546, 23.149], ["Si", 5.69, 3.915, 23.161], ["Si", 1.57, 0.16, 23.146], ["C", 6.047, 3.017, 18.172], ["C", 6.01, 1.561, 18.17]]}, "run_times": ["r²SCAN relaxation of a bulk crystal, in our DFT code (8 atoms): 23 s on 16 vCPUs (AMD EPYC).", "r²SCAN relaxation of the bulk crystals on their common plane lattice, in our DFT code (8 atoms): 51 s on 16 vCPUs (AMD EPYC).", "search for the stack's forms with the learned potentials PET-MAD-XS and PET-MAD, 4 runs (112 atoms): 2,060 to 3,396 s each on 16 vCPUs (AMD EPYC).", "r²SCAN relaxation of the stack, in our DFT code, 14 runs (110 to 116 atoms): 144 to 1,466 s each on 16 vCPUs (AMD EPYC, AMD EPYC 9755, AMD EPYC 9R45, Intel Xeon).", "r²SCAN single point of a strained bulk crystal, in our DFT code (8 atoms): 81 s on 16 vCPUs (AMD EPYC).", "r²SCAN single point, in our DFT code, 3 runs (112 atoms): 401 to 660 s each on 32 vCPUs (AMD EPYC, Intel Xeon).", "search for the weakest cut with the learned potentials PET-MAD-XS and PET-MAD, 2 runs (112 atoms): 333 to 392 s each on 16 vCPUs (AMD EPYC, Intel Xeon).", "r²SCAN relaxation of one of the parted halves, in our DFT code, 12 runs (48 to 64 atoms): 49 to 295 s each on 16 vCPUs (AMD EPYC, Intel Xeon).", "r²SCAN single point, in our DFT code, 2 runs (48 to 64 atoms): 381 to 685 s each on 16 vCPUs (AMD EPYC, Intel Xeon).", "PBEsol relaxation of a bulk crystal, in our DFT code (8 atoms): 32 s on 16 vCPUs (AMD EPYC).", "PBEsol single point, in our DFT code, 2 runs (48 to 64 atoms): 195 to 214 s each on 16 vCPUs (AMD EPYC, Intel Xeon).", "RPBE relaxation of a bulk crystal, in our DFT code (8 atoms): 24 s on 16 vCPUs (AMD EPYC).", "RPBE single point, in our DFT code, 2 runs (48 to 64 atoms): 145 to 426 s each on 16 vCPUs (AMD EPYC, Intel Xeon).", "PBEsol single point, in our DFT code (112 atoms): 260 s on 32 vCPUs (AMD EPYC).", "RPBE single point, in our DFT code (112 atoms): 558 s on 32 vCPUs (Intel Xeon).", "r²SCAN transmission in our DFT code, 3 runs (208 atoms): 2,271 to 3,261 s each on 32 vCPUs (Intel Xeon).", "PBEsol transmission in our DFT code (208 atoms): 663 s on 32 vCPUs (AMD EPYC).", "LAK transmission in our DFT code (208 atoms): 2,139 s on 32 vCPUs (Intel Xeon)."]}